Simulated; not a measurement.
{"material": "amorphous Zn₆₂W₂₀Ge₁₈ oxide", "nominal_atomic_percent": {"Ge": 6.98, "O": 61.24, "W": 7.75, "Zn": 24.03}, "how_its_cells_were_made": "The learned potential PET-MAD-S 1.6 cooled 6 melts of about 101 atoms (starting temperature 2200 to 2700 K) at 47 to 59 K/ps, with its pressure corrected to DFT's, to 45% of their starting temperature, and then to 300 K in a few ps. VASP, in r²SCAN+rVV10 without spin, then relaxed each glass's atoms and volume at 0 K. Springs kept the hot anions from pairing. So fast a quench leaves more disorder than a real glass has, and the composition may really crystallise or unmix.", "cells": 6, "density": {"method": "The volume that VASP's r²SCAN+rVV10 gave after the learned potential's quench.", "known_error": "It was 4% from the measured density (root mean square) in 45 oxide glasses and dense films.", "g_per_cm3": 5.85}, "thermal_conductivity": {"method": "Calculated by the harmonic theory of Allen and Feldman, in r²SCAN+rVV10 without spin, by our plane-wave PAW DFT code. That relaxed each cell's atoms again at its volume, to 0.003 eV/Å, and found its force constants by perturbation theory, at 500 eV and Γ. They were interpolated to 4×4×4 wavevectors, with the long-ranged forces of the Born charges. A mode's diffusivity sums its couplings to the others by the heat flux, and we gave that sum's delta function a Gaussian's standard deviation of 0.96 to 0.99 meV, which is four spacings of the lower half of the modes. The modes have Bose–Einstein statistics, and the structure is frozen at every temperature. Anharmonicity, the long free paths of sound waves, any electrons' heat and a film's interfaces are left out.", "known_error": "It usually reads low, and it failed its check on films. For about 55 bulk oxide glasses at room temperature, it gave a median 0.8 of the measured value, and 0.65 to 1.1 for eight in ten. About a quarter of those were measured as diffusivities, which we multiplied by our own heat capacities. For 19 oxide and nitride films the median was 0.8 too, but that range was 0.5 to 1.6, and it predicted the changes between one laboratory's films no better than assuming none. In–Zn and In–Ga–Zn oxides read 0.45 to 0.75, and no oxide of Hf or Zr could be checked. Other temperatures are nearly unchecked, and the cold values can be much lower still, as Si₃N₄'s was at 100 K.", "numerical_tests": "In tests on three to fourteen oxide cells each, other k-points, a higher cutoff or HSE06 moved the value at 300 K by under 2%. Twice the atoms moved Al₂O₃'s by 2%, and SiO₂'s by −1 ± 8%. VASP's force constants, with our own sum, agreed within 3% in two cells.", "cautions": ["Some of these results are doubtful; see the notes after them."], "at_300_k_w_per_m_k": 0.644, "its_standard_error_over_the_cells": 0.02, "by_cell_at_300_k_w_per_m_k": {"1": 0.646, "2": 0.634, "3": 0.728, "4": 0.575, "5": 0.623, "6": 0.656}, "thermal_diffusivity_at_300_k_mm2_per_s": 0.261, "by_temperature_w_per_m_k": {"100 K": 0.394, "150 K": 0.498, "200 K": 0.565, "250 K": 0.611, "300 K": 0.644, "400 K": 0.686, "500 K": 0.709, "600 K": 0.724}, "notes_on_the_results": {"cautions": ["In cell 2, some interpolated modes away from Γ are imaginary, and are left out."]}}, "minimum_thermal_conductivity": {"method": "Cahill and Pohl's formula, for comparison, with the speeds of sound from Voigt's averages of VASP's r²SCAN+rVV10 elastic constants. For those a learned potential proposed how the ions follow a strain.", "known_error": "For about 75 oxides and nitrides, the value at 300 K was a median 1.0 times the measured one, and 0.7 to 1.6 for eight in ten. Such cells' Young's moduli average about a fifth under the measured ones, so the speeds are probably a tenth low.", "longitudinal_and_transverse_speeds_km_per_s": [4.16, 2.14], "at_300_k_w_per_m_k": 0.8, "at_high_temperature_w_per_m_k": 0.86}, "thermodynamics": {"method": "Our harmonic sums over the same r²SCAN+rVV10 modes of our DFT code, at constant volume.", "known_error": "They weren't checked against measurements. They leave out anharmonicity, expansion, the glass transition and the configurational entropy.", "heat_capacity_j_per_g_k": {"100 K": 0.201, "150 K": 0.282, "200 K": 0.342, "250 K": 0.387, "300 K": 0.421, "400 K": 0.467, "500 K": 0.494, "600 K": 0.51}, "vibrational_entropy_at_300_k_j_per_k_and_mole_of_atoms": 22.1, "zero_point_energy_mev_per_atom": 67.6}, "vibrations": {"method": "Our sums over the same harmonic r²SCAN+rVV10 modes and Allen–Feldman diffusivities of our DFT code, with the cells pooled. A participation ratio is 1 where all atoms share a mode's energy equally.", "known_error": "They weren't checked against measurements. In four cells of various glasses, VASP's wavenumbers agreed within about 5 cm⁻¹ (root mean square). So small a cell describes the lowest band poorly, and overstates a localised mode's participation ratio.", "columns": ["per cent of the modes", "their mean diffusivity in mm²/s", "per cent of the conductivity at 300 K", "their mean participation ratio at Γ", "per cent of the infrared intensity at Γ, by the Born charges of every cell"], "by_wavenumber_per_cm": {"0 to 50": [3.0, 0.61, 9.2, 0.22, 0.2], "50 to 100": [10.1, 0.386, 19.5, 0.29, 1.1], "100 to 150": [11.5, 0.332, 18.7, 0.35, 2.4], "150 to 200": [9.6, 0.305, 14.0, 0.39, 3.3], "200 to 250": [8.6, 0.262, 10.4, 0.4, 4.3], "250 to 300": [7.6, 0.209, 7.0, 0.37, 4.8], "300 to 350": [7.1, 0.187, 5.5, 0.33, 5.9], "350 to 400": [5.7, 0.168, 3.7, 0.25, 5.9], "400 to 450": [5.1, 0.128, 2.4, 0.18, 5.8], "450 to 500": [4.6, 0.129, 2.0, 0.15, 6.6], "500 to 550": [4.4, 0.136, 1.8, 0.13, 8.0], "550 to 600": [3.2, 0.115, 1.0, 0.1, 5.1], "600 to 650": [1.9, 0.138, 0.7, 0.08, 5.8], "650 to 700": [1.8, 0.121, 0.5, 0.08, 5.6], "700 to 750": [3.5, 0.156, 1.1, 0.12, 11.4], "750 to 800": [3.7, 0.155, 1.0, 0.12, 7.2], "800 to 850": [3.4, 0.154, 0.8, 0.12, 7.9], "850 to 900": [2.3, 0.164, 0.5, 0.1, 5.3], "900 to 950": [1.4, 0.062, 0.1, 0.05, 2.1], "950 to 1000": [1.5, 0.026, 0.0, 0.04, 1.4]}}, "dielectric_response": {"method": "Perturbation theory in r²SCAN+rVV10 by our DFT code, on a shifted 2×2×2 mesh, with the ions' part from the harmonic modes at Γ. One soft mode can dominate that part in a cell, so these are medians over every cell.", "known_error": "These weren't themselves checked against measurements. In 356 oxide cells both constants were a median 2% above those of a method in VASP, whose static constant erred by about 25% against measured oxides. That one was 1.6 to 1.8 times too high for five of nine films with much La or Zr, and only 0.4 to 0.6 of the four highest measured constants, those of Nb₂O₅, SrTa₂O₆, LaLuO₃ and a bismuth borate.", "electronic_dielectric_constant": 3.77, "static_dielectric_constant": 12.4, "mean_born_charges_e": {"Ge": 3.4, "O": -1.93, "W": 5.21, "Zn": 2.25}}, "run_times": ["r²SCAN+rVV10 relaxation, perturbation theory with a field and Allen–Feldman sums in our DFT code, 6 runs (97 to 103 atoms): 560 to 860 s each on 16 vCPUs (AMD EPYC)."]}